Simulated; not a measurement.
{"formula": "LaCoF7", "space_group": "P2_1/c", "property": "band gap", "method": {"name": "HSE06, without phonons or spin–orbit coupling", "program": "dft", "known_error": "In our tests on 44 magnetic insulators of 3d metals, HSE06 missed the measured gap, mostly an edge of absorption, by 0.7 eV on average, and was usually too wide."}, "notes": ["Excitations within a partly filled d shell can absorb light far below this gap.", "Coordinates of k are in the reciprocal axes of the conventional cell.", "The remaining notes are on the crystal's structure and ground state.", "r²SCAN+U can choose the wrong magnetic order, or give one to a crystal that really has none."], "caution": "The crystal's structure or ground state is in some doubt; see the notes after the results.", "values": {"band_gap_eV": 3.73, "gap_type": "direct", "valence_top_at": "Γ", "conduction_bottom_at": "Γ", "least_direct_gap_eV": 3.73, "sizes_of_the_largest_moments_within_atomic_spheres_μB": {"Co": 0.91}}, "structure": {"cell": {"a": 9.088, "b": 5.31, "c": 12.185, "beta": 119.12}, "sites": [["La", "4e", 0.1911, 0.2363, 0.2614], ["Co", "4e", 0.2775, 0.7428, 0.0418], ["F", "4e", 0.041, 0.6392, 0.7223], ["F", "4e", 0.0536, 0.7368, 0.9552], ["F", "4e", 0.2702, 0.5678, 0.1646], ["F", "4e", 0.2706, 0.0248, 0.1183], ["F", "4e", 0.2863, 0.0412, 0.4667], ["F", "4e", 0.2896, 0.5801, 0.4221], ["F", "4e", 0.5014, 0.7364, 0.1318]], "relaxed_in": "r²SCAN+U (U = 2.3 eV on Co)", "starting_structure": "a guess, made by putting other elements into another crystal's structure, and relaxing or resizing it with learned potentials"}, "ground_state": {"method": "r²SCAN+U", "program": "dft", "energy_above_hull_meV_per_atom": 0, "band_gap_eV": 2.16, "magnetic_order": "antiferromagnetic", "kind_of_order_is_decided_in_this_method": false}, "notes_on_the_results": {"notes": ["The conduction bands are as low at the zone-boundary point k = (0.5, 0, 0), to within 0.01 eV.", "The remaining notes are on the crystal's structure and ground state.", "The magnetic order is undecided, since the lowest states are too close to rank with confidence.", "The gap depends on the order: in r²SCAN+U and on the same k-points, another state, with a net moment of 0.5 μB per formula unit, has a gap that is 0.11 eV narrower."]}, "run_times": {"this_property": ["HSE06 single point with band energies (36 atoms, 18 k-points, bands at 6 k-points, spin-polarised): 1.9 min on 32 vCPUs (Intel Xeon)."]}}